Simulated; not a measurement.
{"fragment": "CCCC", "formula": "C4", "face": "γ-TiAl(110)", "about": "Part of a survey of atoms and small clusters of C, B, Si and P, some with N or O, which a precursor or co-reactant might leave in the thermal atomic layer deposition of TiAl on itself. The slab was cut from the crystal at rev-vdW-DF2's lattice (a = 2.808, c = 4.064 Å), and is 8.4 Å thick, with its lowest 57% of atoms held and Al outermost. Its indices are those of the usual four-atom cell, whose a is √2 times that one. In rev-vdW-DF2 it had the lowest surface energy, by only 1 to 3%, of 8 endings of 5 low-index faces that aren't polar, each in its smallest cell, at chemical potentials midway between those of the film's equilibria with its two neighbouring solids. In rev-vdW-DF2's tests of this slab with Cl, CO and an adatom, a finer k-mesh than the energies' moved an energy of adsorption by up to 0.02 eV (1.3%), a wider cell (where the site was the same) by 0.02 eV (1.4%), and more held layers by 0.09 eV (6.0%), where the percentages are of those energies' mean size. The film is taken to be this form of the crystal, though it may grow in another, or be amorphous. The clean slab has no moment in rev-vdW-DF2, but r²SCAN+rVV10 has a magnetic state that is 5 meV an atom lower, which isn't used.", "method": "Plane-wave PAW DFT. rev-vdW-DF2 made the structures and vibrations, from starts that learned potentials proposed, and r²SCAN+rVV10, optB88-vdW and RPBE are single points on those structures. optB88-vdW is close kin to rev-vdW-DF2, so their agreement shows little, and RPBE has no dispersion, so it binds large fragments too weakly. A star marks what is adsorbed. Each fragment is alone in its cell on a clean face, where a film that grows is crowded and rough. Energies are electronic, with no zero-point energy unless they say so. The slab is Al48Ti36, with its lowest 48 atoms held, in a cell of 1.37 nm² by 22.5 Å, with a dipole correction. Its k-mesh is 2×2 shifted for structures and 3×3 for energies, which are extrapolated from a Gaussian smearing of 0.2 eV. Each energy had a search for lower electronic states. rev-vdW-DF2's also tested for a magnet, and the other methods have spin only where it found one. Free molecules and solids were relaxed in rev-vdW-DF2 too, in cells and meshes of their own, and each method has one cutoff for them and the slab. Atoms count as bonded within 1.22 times the sum of their covalent radii plus 0.1 Å, and hollows of different stacking aren't told apart. Wavenumbers are with the slab held still, so by the reduced mass the stretch of a bond to one of its atoms is too low, by up to about half where that atom is much the lighter.", "search": "The learned potential PET-MAD relaxed 112 starts, which were made by docking it at random sites. It then tried 64 changes to the lowest. Another learned potential relaxed 144 more starts. DFT relaxed 5 of the proposed structures.", "known_errors": ["Against 9 binding energies of H, O and small molecules on Ru, Rh and Ir, derived from measurements, the mean absolute error was 0.33 eV (29% of the mean size) in rev-vdW-DF2, 0.49 (43%) in r²SCAN+rVV10, 0.33 (29%) in optB88-vdW and 0.29 (25%) in RPBE. In rev-vdW-DF2, all of them were too strong. RPBE's error is mostly that of NH₃ and two alkanes, which it binds too weakly or not at all. In rev-vdW-DF2, 7 differences between them of over 0.2 eV (0.61 on average) were 25% off, and 100% had the right sign. So rev-vdW-DF2 missed our pass mark (0.2 eV and 25%, with differences under 50% off and 85% right in sign). Trends between faces are barely tested. No measured case had a halogen, a precursor or a large ligand, or was on Mo or a compound.", "No measured case had B, Si, P, a bare cluster or a C–C scission, and the error in an energy of formation grows with each atom.", "A random 75 early fragments were searched again, about three times as hard and from another seed. In rev-vdW-DF2 that found a state over 0.1 eV lower (3% of a mean formation energy) in 6 of them, by at most 0.8 eV. The larger ones among them had had about 50 to 65 starts on PET-MAD, where later ones have 112."], "formation_energy_eV": {"reaction": "4 CH4(g) → CCCC* + 8 H2(g)", "rev-vdW-DF2": 5.54, "r²SCAN+rVV10": 6.3, "optB88-vdW": 5.44, "RPBE": 6.92, "range": "1.48 eV, 24% of their mean size (0.86 eV without RPBE)", "signs": "agree"}, "formation_energy_per_atom_eV": {"rev-vdW-DF2": 1.38, "r²SCAN+rVV10": 1.57, "optB88-vdW": 1.36, "RPBE": 1.73}, "in_rev-vdW-DF2": {"bonded": "C to 2 Al and 2 Ti (×2); C to 1 Al and 1 Ti (×2)", "bonds_to_the_slab_Å": {"C1–Ti(s)": [2.02, 2.15], "C1–Al(s)": [2.1, 2.46], "C2–Al(s)": [1.98], "C2–Ti(s)": [2.34], "C3–Al(s)": [1.98], "C3–Ti(s)": [2.34], "C4–Ti(s)": [2.02, 2.15], "C4–Al(s)": [2.08, 2.51]}, "own_bonds_Å": {"C1–C2": 1.41, "C2–C3": 1.4, "C3–C4": 1.41}, "bader_charge_e": -4.06, "bader_charges_e": {"C1": -1.33, "C2": -0.7, "C3": -0.7, "C4": -1.33}, "work_function_eV": {"clean": 4.29, "with_it": 4.3}, "d_band_centre_of_the_bonded_atoms_when_clean_eV": 1.13, "largest_move_of_a_slab_atom_Å": 0.56, "wavenumbers_cm-1": "289 341 353 409 448 456 499 559 676 986 1168 1347", "poses_and_their_eV_above_it_on_the_structures_mesh": [["C to 2 Al and 2 Ti (×2); C to 1 Al and 1 Ti (×2)", 0.0], ["C to 2 Al and 2 Ti (×2); C to 2 Al and 1 Ti; C to 1 Al and 2 Ti", 0.06], ["C to 2 Al and 2 Ti (×2); C to 1 Al and 2 Ti; C to 2 Al and 1 Ti", 0.06], ["C to 2 Al and 1 Ti (×2); C to 2 Al and 2 Ti (×2)", 0.23], ["C to 2 Al and 2 Ti (×2); C to 1 Al and 1 Ti (×2)", 0.32]], "structure_Å": "C1 0.00 0.00 0.28; C2 0.85 0.88 0.97; C3 0.85 2.28 0.97; C4 -0.02 3.15 0.28; Ti(s) 0.02 -1.27 -1.29; Ti(s) 0.20 1.58 -1.17; Al(s) 2.46 -0.07 0.31; Al(s) -2.08 0.16 0.06; Al(s) 2.49 3.19 0.33; Ti(s) 0.04 4.42 -1.29; Al(s) -2.08 3.01 0.06"}, "run_times": ["a search for a fragment's poses with the learned potential PET-MAD (88 atoms): 487 s on 16 vCPUs (Intel Xeon).", "relaxations with a learned potential, and not DFT (88 atoms): 24 s on one shared H100.", "rev-vdW-DF2 relaxation of a slab, 6 runs (84 to 88 atoms): 24 to 242 s each on 16 vCPUs (AMD EPYC, Intel Xeon).", "rev-vdW-DF2 single point on a slab, with a search for lower electronic states, 4 runs (84 to 88 atoms): 16 to 713 s each on 16 vCPUs (AMD EPYC, Intel Xeon).", "r²SCAN+rVV10 single point on a slab, with a search for lower electronic states, 2 runs (84 to 88 atoms): 80 to 149 s each on 16 vCPUs (AMD EPYC).", "optB88-vdW single point on a slab, with a search for lower electronic states, 2 runs (84 to 88 atoms): 35 to 104 s each on 16 vCPUs (AMD EPYC, Intel Xeon).", "RPBE single point on a slab, with a search for lower electronic states, 2 runs (84 to 88 atoms): 23 to 71 s each on 16 vCPUs (AMD EPYC, Intel Xeon).", "rev-vdW-DF2 force constants of an adsorbate by finite differences in the DFT code (88 atoms): 334 s on 16 vCPUs (AMD EPYC)."]}